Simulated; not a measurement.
{"formula": "Ba2MgMo4O10(SeO3)4", "space_group": "P1", "property": "relaxed structure and formation energy", "method": {"name": "r²SCAN+U (U = 2.7 eV on Mo)", "program": "dft", "known_error": "On oxides and halides with a U in our tests, it missed measured formation enthalpies by 0.03 eV per atom and volumes by 1% on average. Its competing phases and elements may have used any of our builds. Put on one zero, their energies agreed within 0.13 meV per atom in nine of ten, but about one magnetic run in fifty ended in another state."}, "notes": ["DFT took every step of the relaxation. No distortion of lower symmetry was looked for, except any that an order of spins or orbitals brings, so the crystal may be unstable against one.", "The hull is built from a list of measured and predicted phases of these elements, in the same method. Most of those were relaxed by a learned potential and then loosely by DFT, which in a few left the potential's cell as it was.", "The energies of the metals with a U, and of O₂, F₂ and Cl₂, each have a shift that is fitted to measured formation enthalpies.", "A label such as Ba1 counts that element's sites, in the structure's order.", "The gap in r²SCAN+U may be too narrow, but a U on Mo or W can also open a gap in a crystal that is really a metal.", "r²SCAN+U can choose the wrong magnetic order, or give one to a crystal that really has none.", "A U can give moments to a compound with one d electron that really has none, as it does the metal SrVO₃, and VO₂, whose ions really pair."], "caution": "Some of these results are doubtful; see the notes after them.", "values": {"formation_energy_eV_per_atom": -1.838, "energy_above_hull_meV_per_atom": 77, "band_gap_eV": 1.91, "gap_is_direct": true, "least_direct_gap_eV": 1.91, "density_g_per_cm3": 4.48, "volume_Å3_per_atom": 15.16, "magnetic_order": "ferromagnetic", "kind_of_order_is_decided_in_this_method": false, "net_moment_μB_per_formula_unit": 2.0, "dimensions_of_bonding": 3, "is_polar": true, "nearest_neighbours_Å": {"Se–O": 1.67, "Mo–O": 1.7, "Mg–O": 1.96, "Ba–O": 2.59}, "neighbours": {"Ba1": "11 O (8 at 2.59 to 3.25 and 3 at 3.67 to 3.86 Å) and 1 Mg at 3.27 Å [1 more O at 3.95 Å]", "Ba2": "10 O (9 at 2.64 to 3.06 and 1 at 3.51 Å) [1 more O at 3.88 Å]", "Mg": "5 O at 1.96 to 2.28 Å", "Mo1": "6 O (2 at 1.71 to 1.83 and 4 at 2.06 to 2.38 Å, the nearest two 109° apart) [MoO₆ octahedron, uneven bonds, angles 77 to 109°]", "Mo2 and Mo3": "6 O (3 at 1.71 to 1.86 and 3 at 2.11 to 2.24 Å) [MoO₆ octahedron, uneven bonds, angles 75 to 107°]", "Mo4": "6 O at 1.70 to 2.21 Å [MoO₆ octahedron, uneven bonds, angles 74 to 111°]", "Se1, Se2, Se3 and Se4": "3 O at 1.67 to 1.76 Å [SeO₃ trigonal pyramid]", "O1 and O22": "1 Se at 1.73 to 1.76 Å, 1 Mg at 2.06 to 2.09 Å and 1 Mo at 2.10 to 2.22 Å", "O2": "1 Se at 1.74 Å, 1 Mg at 2.28 Å, 1 Mo at 2.38 Å and 1 Ba at 2.79 Å", "O3, O4, O6, O8, O14 and O19": "1 Mo at 1.70 to 1.73 Å and 1 Ba at 2.59 to 2.89 Å", "O5, O11, O13, O15 and O21": "1 Se at 1.70 to 1.72 Å, 1 Mo at 2.11 to 2.24 Å (Se–O–Mo 112 to 129°) and 1 Ba at 2.70 to 3.03 Å", "O7": "2 Mo at 1.86 and 2.10 Å (131° apart) and 2 Ba at 3.10 and 3.51 Å", "O9, O12 and O20": "1 Se at 1.67 to 1.72 Å and 1 Mo at 2.06 to 2.21 Å (Se–O–Mo 124 to 132°)", "O10": "1 Se at 1.69 Å, 1 Mo at 2.22 Å (Se–O–Mo 126°) and 1 Ba at 3.06 Å", "O16": "1 Mo at 1.83 Å, 1 Mg at 1.99 Å and 1 Ba at 3.25 Å", "O17": "2 Mo at 1.85 and 2.04 Å (123° apart) and 2 Ba at 3.01 and 3.67 Å", "O18": "1 Mo at 1.84 Å, 1 Mg at 1.96 Å and 1 Ba at 2.69 Å"}, "shortest_distances_of_other_pairs_Å": {"Mg–Mo": 3.07, "Mo–Mo": 3.43, "Ba–Se": 3.52, "Ba–Mo": 3.88}, "lowest_mixture_of_other_formulas": [{"formula": "BaMo2O5(SeO3)2", "space_group": "Cmc2_1", "share_of_atoms": 0.364, "formation_energy_eV_per_atom": -1.803, "structure_is_from": "the Materials Project"}, {"formula": "MgSe2O5", "space_group": "Pbcn", "share_of_atoms": 0.242, "formation_energy_eV_per_atom": -1.507, "structure_is_from": "the Materials Project"}, {"formula": "BaMoO4", "space_group": "I4_1/a", "share_of_atoms": 0.227, "formation_energy_eV_per_atom": -2.666, "structure_is_from": "the Materials Project"}, {"formula": "MoO3", "space_group": "P2_1/c", "share_of_atoms": 0.151, "formation_energy_eV_per_atom": -1.901, "structure_is_from": "the Materials Project"}, {"formula": "Se", "share_of_atoms": 0.015}], "energy_above_that_mixture_meV_per_atom": 77}, "structure": {"cell": {"a": 7.584, "b": 8.06, "c": 9.095, "alpha": 115.76, "beta": 91.69, "gamma": 91.23}, "sites": [["Ba", "1a", 0, 0, 0], ["Ba", "1a", 0.4867, 0.5164, 0.0462], ["Mg", "1a", 0.9116, 0.0634, 0.3701], ["Mo", "1a", 0.4595, 0.1164, 0.2662], ["Mo", "1a", 0.4675, 0.8885, 0.8271], ["Mo", "1a", 0.9633, 0.4264, 0.8384], ["Mo", "1a", 0.9726, 0.6508, 0.2564], ["Se", "1a", 0.1254, 0.4026, 0.4725], ["Se", "1a", 0.1357, 0.0264, 0.6439], ["Se", "1a", 0.6091, 0.1462, 0.6259], ["Se", "1a", 0.6147, 0.5708, 0.4628], ["O", "1a", 0, 0.8939, 0.4749], ["O", "1a", 0.157, 0.1884, 0.3122], ["O", "1a", 0.1862, 0.4091, 0.8707], ["O", "1a", 0.187, 0.5922, 0.2245], ["O", "1a", 0.1917, 0.8844, 0.7296], ["O", "1a", 0.3845, 0.8947, 0.2123], ["O", "1a", 0.405, 0.0758, 0.0247], ["O", "1a", 0.4056, 0.6986, 0.8556], ["O", "1a", 0.4563, 0.2043, 0.5155], ["O", "1a", 0.4809, 0.1268, 0.7666], ["O", "1a", 0.4625, 0.4122, 0.3271], ["O", "1a", 0.4806, 0.7496, 0.5688], ["O", "1a", 0.6983, 0.3601, 0.7485], ["O", "1a", 0.6932, 0.8973, 0.8502], ["O", "1a", 0.6995, 0.6499, 0.3311], ["O", "1a", 0.7005, 0.1255, 0.2718], ["O", "1a", 0.8771, 0.4536, 0.0358], ["O", "1a", 0.9175, 0.822, 0.1805], ["O", "1a", 0.9548, 0.6368, 0.8349], ["O", "1a", 0.9649, 0.4761, 0.3882], ["O", "1a", 0.9619, 0.1289, 0.7637], ["O", "1a", 0.9925, 0.3019, 0.5702]], "relaxed_in": "r²SCAN+U (U = 2.7 eV on Mo)", "before_relaxation": {"source": "a calculated one from the Materials Project", "space_group": "P1", "cell": {"a": 7.717, "b": 8.279, "c": 9.236, "alpha": 116.08, "beta": 91.49, "gamma": 90.76}, "sites": [["Ba", "1a", 0, 0, 0], ["Ba", "1a", 0.4909, 0.5326, 0.0517], ["Mg", "1a", 0.9238, 0.071, 0.3747], ["Mo", "1a", 0.4742, 0.1245, 0.2684], ["Mo", "1a", 0.4769, 0.8988, 0.8256], ["Mo", "1a", 0.9692, 0.4364, 0.8388], ["Mo", "1a", 0.9798, 0.6606, 0.2623], ["Se", "1a", 0.131, 0.4062, 0.4711], ["Se", "1a", 0.147, 0.0309, 0.646], ["Se", "1a", 0.6134, 0.1516, 0.6316], ["Se", "1a", 0.6231, 0.5772, 0.4631], ["O", "1a", 0.0002, 0.9023, 0.4842], ["O", "1a", 0.1645, 0.193, 0.3121], ["O", "1a", 0.1939, 0.4399, 0.8743], ["O", "1a", 0.1965, 0.6029, 0.2325], ["O", "1a", 0.2022, 0.8919, 0.7349], ["O", "1a", 0.4029, 0.9032, 0.216], ["O", "1a", 0.418, 0.0803, 0.0284], ["O", "1a", 0.4351, 0.7098, 0.859], ["O", "1a", 0.4691, 0.2131, 0.5174], ["O", "1a", 0.4731, 0.1353, 0.7663], ["O", "1a", 0.4747, 0.4164, 0.3273], ["O", "1a", 0.4855, 0.7539, 0.5667], ["O", "1a", 0.7029, 0.3607, 0.7577], ["O", "1a", 0.7035, 0.9192, 0.8406], ["O", "1a", 0.7073, 0.6547, 0.3305], ["O", "1a", 0.7157, 0.1283, 0.2713], ["O", "1a", 0.889, 0.4686, 0.0404], ["O", "1a", 0.9331, 0.8327, 0.1868], ["O", "1a", 0.942, 0.6439, 0.8349], ["O", "1a", 0.9706, 0.4816, 0.3893], ["O", "1a", 0.9844, 0.1459, 0.7756], ["O", "1a", 0.9992, 0.308, 0.5718]]}}, "notes_on_the_results": {"notes": ["The lowest orders that were compared lie within 1 meV per magnetic atom of each other, so in this method the crystal would order only below about 10 K, if at all, unless other pairs of spins couple more strongly.", "Through its 11 O, Ba1 shares faces with 1 Mg and 2 Mo, edges with 1 Ba, 1 Mo and 1 Se, and corners with 2 Ba, 5 Mo and 1 Se. Through its 10 O, Ba2 shares edges with 1 Ba, 4 Mo and 2 Se, and corners with 2 Ba and 4 Mo. Through its 5 O, Mg shares a face with 1 Ba, edges with 1 Mo and 1 Se, and corners with 3 Mo and 1 Se. Through its 6 O, each Mo shares a face with 0 to 1 Ba, edges with 1 to 2 Ba and 0 to 1 Mg, and corners with 2 to 3 Ba, 0 to 2 Mg, 1 Mo (Mo–O–Mo 123 to 131°) and 3 Se. Through its 3 O, Se1 shares an edge with 1 Mg, and corners with 1 Ba and 3 Mo. Through its 3 O, Se2 shares an edge with 1 Ba, and corners with 1 Mg and 3 Mo. Through their 3 O, Se3 and Se4 each share an edge with 1 Ba, and corners with 3 Mo.", "Started from a learned potential's guess instead, DFT ends with 29 of the 33 atoms over 0.15 Å from the places that are given, by up to 1.14 Å for O, in a cell that is strained by up to 5%. That is 69 meV higher for all 33 atoms together.", "The formation energy is relative to bcc Ba, hcp Mg, Mo's fitted energy, trigonal Se and O₂'s fitted energy.", "Another structure of this formula, one from the Materials Project in space group P1 too but with its atoms arranged differently, lies 8 meV per atom below the crystal. That structure has a formation energy of −1.846 eV per atom and 15.2 Å³ per atom, and is listed with 33 atoms in its primitive cell. On its own mesh of k-points, that structure's gap is 1.9 eV in r²SCAN+U (a full calculation may find another magnetic order, and a gap that differs by about 1 eV).", "The MoO₃ in the mixture lies 29 meV per atom below a measured form, which is in space group Pnma (COD 9014987).", "The magnetic order is undecided, since the lowest states are too close to rank with confidence.", "Occupations of the d shells' natural orbitals, out of 1 for each spin, with U = 2.7 eV on Mo: Mo1, majority 0.96, 0.41, 0.39, 0.36, 0.33 and minority 0.39, 0.35, 0.32, 0.31, 0.19; Mo2, 0.42, 0.41, 0.40, 0.39, 0.34 in both spins; Mo3, majority 0.42, 0.41, 0.40, 0.39, 0.34 and minority 0.42, 0.40, 0.39 × 2, 0.34; Mo4, majority 0.97, 0.41, 0.40, 0.36, 0.33 and minority 0.38, 0.36, 0.32, 0.31, 0.18.", "The electrons with a U may settle in several states, and this is the lowest that a search found in this cell.", "The band gap is direct, at Γ. Both edges of the gap belong to the majority spin. The valence bands are as high at the zone-boundary point k = (0, 0.5, 0), to within 0.01 eV. The conduction bands are as low at a point near k = (0.06, 0, −0.21), to within 0.01 eV. Here k is in the reciprocal axes of the conventional cell."]}, "run_times": {"relaxation_and_ground_state": ["The learned potential PET-MAD, first guess at the structure, which DFT may not use (33 atoms): 31 s on 4 vCPUs (AMD EPYC).", "r²SCAN+U single point, 61 runs: from 12 s (33 atoms, 18 k-points, light settings) to 2.9 min (66 atoms, 48 k-points, spin-polarised) on 16 vCPUs (AMD EPYC), summing to 39 min.", "r²SCAN+U search for the lowest filling of the orbitals, 3 runs (33 atoms, 8 k-points, spin-polarised, light settings): 55 s to 7.4 min each on 4 vCPUs (AMD EPYC), summing to 9.2 min.", "r²SCAN+U search for the lowest filling of the orbitals (33 atoms, 8 k-points, spin-polarised, light settings): 66 s on 16 vCPUs (AMD EPYC).", "r²SCAN+U relaxation, 3 runs (33 atoms, spin-polarised): from 66 s (18 k-points, 9 steps) to 2.6 min (48 k-points, 12 steps) on 16 vCPUs (AMD EPYC), summing to 5.4 min.", "r²SCAN+U single point with band energies, 2 runs (33 atoms, 96 k-points, spin-polarised): 2.2 min (bands at 45 k-points) and 3.0 min (bands at 106 k-points) on 16 vCPUs (AMD EPYC).", "Together these used 14 vCPU-hours."]}}